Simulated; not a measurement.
{"formula": "TmWO4Br", "space_group": "P-1", "property": "effective masses", "method": {"name": "r²SCAN without spin–orbit coupling or phonons, as the bare bands' conductivity masses, averaged over each edge's carriers at 300 K", "program": "Our DFT code and BoltzTraP2 26.3.1", "known_error": "We have no test with 4f electrons in the core, and in our tests against HSE06 with spin–orbit coupling, r²SCAN's mean masses were 8% off for the electrons of 12 semiconductors and 13% off for the holes of nine, which were mostly too light."}, "notes": ["A carrier's mass is the harmonic mean over directions.", "The distance to the next band is the least at one k-point, among the states within 0.1 eV of the edge.", "Spin–orbit coupling on its heavy atoms can change the masses markedly.", "Real 4f levels, which are left out, can lie within the gap, and then take the place of a band edge.", "Values are capped at 50 mₑ. A heavier mass is only rough, and the interpolation's noise can make it far too light.", "Coordinates of k are in the reciprocal axes of the conventional cell.", "The remaining notes are on the crystal's structure and ground state.", "Tm is calculated as trivalent, with its 4f electrons held in the core, so their moment and levels are left out. Its PAW file is pslibrary's, regenerated with an added f projector that was set by agreement with VASP.", "Tm's empty 4f level may really lie below the conduction band, and narrow the gap.", "The gap in r²SCAN is usually too narrow, unless a real 4f level lies inside it.", "The ground state's values with spin–orbit coupling are our DFT code's without it, plus the changes that VASP finds in r²SCAN, since our DFT code can't add it with our PAW files that hold 4f electrons in the core."], "values": {"electron_mass_mₑ": 1.8, "electron_masses_by_direction_mₑ": {"at 25° from b": 1.4, "at 23° from the normal to the bc plane": 1.8, "at 16° from [011]": 2.3}, "electron_density_of_states_mass_mₑ": 1.7, "effective_density_of_conduction_states_at_300_K_per_cm3": 5.5e+19, "conduction_bottom_at": "zone-boundary point k = (0.5, 0, −0.5)", "distance_to_the_next_conduction_band_eV": 0.14, "hole_mass_mₑ": 1.1, "hole_masses_by_direction_mₑ": {"along a": 0.38, "at 5° from b": "over 50", "normal to the ab plane": "over 50"}, "hole_density_of_states_mass_mₑ": 5.8, "effective_density_of_valence_states_at_300_K_per_cm3": 3.5e+20, "valence_top_at": "zone-boundary point k = (0, 0.5, −0.5)", "distance_to_the_next_valence_band_eV": 0.51}, "structure": {"cell": {"a": 6.906, "b": 7.16, "c": 10.757, "alpha": 102.12, "beta": 108.46, "gamma": 95.4}, "sites": [["Tm", "2i", 0.1238, 0.3341, 0.2353], ["Tm", "2i", 0.1701, 0.0971, 0.7315], ["W", "2i", 0.2233, 0.817, 0.1331], ["W", "2i", 0.2675, 0.5831, 0.6254], ["O", "2i", 0.09, 0.0092, 0.1869], ["O", "2i", 0.1535, 0.6241, 0.1986], ["O", "2i", 0.1487, 0.7373, 0.9557], ["O", "2i", 0.1579, 0.7776, 0.7049], ["O", "2i", 0.1599, 0.4992, 0.4456], ["O", "2i", 0.23, 0.3882, 0.697], ["O", "2i", 0.464, 0.3479, 0.333], ["O", "2i", 0.506, 0.1064, 0.7967], ["Br", "2i", 0.2348, 0.9844, 0.4788], ["Br", "2i", 0.313, 0.2759, 0.016]], "relaxed_in": "r²SCAN", "starting_structure": "a calculated one from the Materials Project"}, "ground_state": {"method": "r²SCAN", "program": "our DFT code", "energy_above_hull_meV_per_atom": 0, "magnetic_order_without_4f_moments": "none"}, "notes_on_the_results": {"notes": ["Holes, whose edge lies at the zone-boundary point k = (0, 0.5, −0.5): 0.38 mₑ along a, 630 at 5° from b and 3500 normal to the ab plane, with a harmonic mean of 1.15. Their density-of-states mass, with all bands and valleys, is 5.81 mₑ. At the edge's own wavevector, the next band lies 0.64 eV lower. Among the states within 0.1 eV of the edge, that vertical distance falls to about 0.51 eV."]}, "run_times": {"this_property": ["Our DFT code, r²SCAN single point with band energies, 5 runs (28 atoms, 24 k-points): from 16 s (bands at 62 k-points) to 47 s (bands at 320 k-points) on 16 vCPUs (AMD EPYC), summing to 3.0 min.", "BoltzTraP2, band interpolation and Boltzmann transport (28 atoms, 5 bands, 582 irreducible k-points): 8 s on 4 vCPUs (Intel Xeon).", "Together these used 49 vCPU-minutes."]}}